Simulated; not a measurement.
{"formula": "Cd4Te2SeS", "space_group": "I-42m", "property": "point defect", "of": {"defect": "F on Se's site"}, "method": {"name": "HSE06 supercell at one k-point, with the atoms held where r²SCAN+rVV10 left them after a search in PBEsol, and corrected for its size", "program": "VASP 6.6.1, with our DFT code for the band gap and the permittivities, and pydefect 0.10.1 for the correction", "known_error": "Twenty donors' levels were 0.13 eV from measured ones on average, but the eight deeper than 0.1 eV were 0.3 off and the worst 1.2."}, "notes": ["Charges from +1 to −1 were calculated, in a supercell of 48 atoms whose images lie 11.7 Å apart. There, at one mean-value k-point, away from Γ, VASP relaxed ten defect structures with PBEsol, and then, with r²SCAN+rVV10, the best at each charge that the defect held. A relaxation stops, often at its first step in the second functional, once it is predicted to gain under 4 meV more in the first or 8 meV in the second, and that gain is counted. One that runs out of steps may have up to 50 meV left. The size correction (after Kumagai and Oba) uses a static permittivity of 10.2 to 10.3 by axis.", "Only the nearest neighbours are listed, so longer bonds may be left out.", "A shallow level's depth isn't the hybrid's own, since the model takes its mass and permittivity from the study in r²SCAN.", "The remaining notes are on the crystal's structure and ground state.", "Without spin–orbit coupling, a narrow gap in r²SCAN+rVV10 of a compound of Sb, Te, Hg or Tl can be too wide as well as too narrow.", "With spin–orbit coupling a gap in r²SCAN+rVV10 is usually too narrow, so it needn't be nearer the real one than the gap without."], "structure": {"cell": {"a": 6.262, "c": 12.422}, "sites": [["Cd", "8i", 0.2426, 0.2426, 0.3871], ["Te", "4d", 0, 0.5, 0.25], ["Se", "2a", 0, 0, 0], ["S", "2b", 0, 0, 0.5]], "relaxed_in": "r²SCAN+rVV10", "starting_structure": "a calculated one from the Alexandria database"}, "values": {"host_band_gap_eV": 1.38, "stable_charges": [1, 0], "transition_levels": [{"charges": "+1/0", "above_valence_band_eV": 1.36, "below_conduction_band_eV": 0.01, "kind": "shallow donor"}]}, "ground_state": {"method": "r²SCAN+rVV10", "program": "our DFT code", "energy_above_hull_meV_per_atom": 26, "magnetic_order": "none"}, "notes_on_the_results": {"notes": ["VASP then ran HSE06 on three of the defect's structures and on the perfect cell, with the atoms held. Those are the states that were stable in r²SCAN or might become so, and the hybrid hasn't tested any other charge. The valence-band top is the perfect cell's highest level, moved by r²SCAN's step from its k-point to the true top, and the gap of 1.4 eV is HSE06's by our DFT code. These values leave out spin–orbit coupling, which narrows the ground state's gap by 0.21 eV.", "As the Fermi level rises through the gap, the defect's charge goes from +1 to 0. (+1/0) is shallow: no deeper state of its electron was found, and a hydrogen-like model with a calculated band mass of 0.12 free-electron masses binds it by roughly 0.015 eV. No negative state was found to be stable in the gap (though the crossing (+1/−1) lies only 0.08 eV inside the conduction band).", "Counting from the valence-band top, the study from r²SCAN+rVV10's energies, in the same gap, has (+1/−1) at 1.24 eV.", "At a charge of +1, it has 3 Cd at 2.27 to 2.78 Å, where Se had 4 Cd at 2.68 Å (of which 1 Cd is now 4.15 Å away), and lies 0.7 Å off the site, and one Cd atom has moved 0.8 Å away from the defect's site."]}, "run_times": {"this_property": ["Our DFT code, r²SCAN single point, 2 runs (8 atoms): 8 s (36 k-points) and 11 s (147 k-points) on 4 vCPUs (Intel Xeon).", "Our DFT code, r²SCAN single point with band energies, 3 runs (8 atoms): from 9 s (5×5×5 k-mesh, bands at 3 k-points) to 32 s (5×5×5 k-mesh, bands at 61 k-points) on 4 vCPUs (Intel Xeon), summing to 52 s.", "Our DFT code, HSE06 single point with band energies (8 atoms, 75 k-points, bands at 1 k-point): 85 s on 16 vCPUs (Intel Xeon).", "Our DFT code, r²SCAN DFPT Γ-point phonons, permittivity and Born charges with their ground state (8 atoms, 5×5×5 k-mesh, 9×9×9 k-mesh for the density and further k-points of its own for the field's response): 3.0 min on 4 vCPUs (Intel Xeon 6975P-C).", "pydefect, finite-size charge corrections, 11 runs: 2 s each on 4 vCPUs, summing to 22 s.", "Its runs, timed or not, include those on the perfect crystal, and the semilocal search for the defect's structures."]}}